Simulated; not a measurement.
{"formula": "La4YAg5", "space_group": "P4/mmm", "property": "relaxed structure and formation energy", "method": {"name": "r²SCAN", "program": "dft", "known_error": "On alloys and other crystals with few anions or none in our tests, it missed measured formation enthalpies by 0.05 eV per atom and volumes by 1.5% on average. Its competing phases and elements may have used any of our builds. Put on one zero, their energies agreed within 0.13 meV per atom in nine of ten, but about one magnetic run in fifty ended in another state."}, "notes": ["A learned potential took the relaxation's first steps, and DFT finished it. No distortion of lower symmetry was looked for, except any that an order of spins or orbitals brings, so the crystal may be unstable against one.", "The hull is built from a list of measured and predicted phases of these elements, in the same method. Most of those were relaxed by a learned potential and then loosely by DFT, which in a few left the potential's cell as it was.", "In our tests the cohesive energies of 22 transition metals missed by 0.4 eV per atom on average, and a compound carries its elements' errors in proportion.", "The states at the Fermi level are averaged over about 0.1 eV.", "A label such as La1 counts that element's sites, in the structure's order.", "The formation energy is relative to double hcp La, hcp Y (ferromagnetic in r²SCAN, unlike the real metal; the moments lower that metal by about 40 meV per Y atom) and fcc Ag.", "Our list of phases has no other structure of this formula, so none was compared."], "values": {"formation_energy_eV_per_atom": -0.268, "energy_above_hull_meV_per_atom": 12, "cohesive_energy_eV_per_atom": 3.69, "band_gap_eV": 0.0, "states_at_fermi_level_per_eV_per_atom": 0.74, "unenhanced_sommerfeld_coefficient_mJ_per_K2_per_mol_of_atoms": 1.74, "density_g_per_cm3": 7.29, "volume_Å3_per_atom": 26.95, "magnetic_order": "none", "dimensions_of_bonding": 3, "is_polar": false, "nearest_neighbours_Å": {"Y–Ag": 3.13, "La–Ag": 3.29}, "neighbours": {"La1": "8 Ag (4 at 3.29 and 4 at 3.36 Å), 1 Y at 3.68 Å and 5 La (4 at 3.77 and 1 at 3.87 Å)", "La2": "8 Ag at 3.29 Å and 6 La (4 at 3.77, 1 at 3.86 and 1 at 3.87 Å)", "Y": "8 Ag at 3.13 Å and 2 La at 3.68 Å", "Ag1": "8 La at 3.29 Å and 6 Ag (4 at 3.77 and 2 at 3.86 Å)", "Ag2": "4 Y at 3.13 Å, 5 Ag (1 at 3.29 and 4 at 3.77 Å) and 4 La at 3.36 Å", "Ag3": "8 La at 3.29 Å and 6 Ag (4 at 3.77, 1 at 3.86 and 1 at 3.98 Å)"}, "shortest_distances_of_other_pairs_Å": {"Y–Y": 3.77}, "lowest_mixture_of_other_formulas": [{"formula": "LaAg", "space_group": "Pnma", "share_of_atoms": 0.8, "formation_energy_eV_per_atom": -0.268, "structure_is_by_analogy": true}, {"formula": "YAg", "space_group": "Pm-3m", "share_of_atoms": 0.2, "formation_energy_eV_per_atom": -0.323, "structure_is_from": "the Materials Project"}], "energy_above_that_mixture_meV_per_atom": 12}, "structure": {"cell": {"a": 3.77, "c": 18.966}, "sites": [["La", "2g", 0, 0, 0.1942], ["La", "2g", 0, 0, 0.3982], ["Y", "1a", 0, 0, 0], ["Ag", "1d", 0.5, 0.5, 0.5], ["Ag", "2h", 0.5, 0.5, 0.0867], ["Ag", "2h", 0.5, 0.5, 0.2963]], "relaxed_in": "r²SCAN", "before_relaxation": {"source": "a calculated one from the Alexandria database", "space_group": "P4/mmm", "cell": {"a": 3.745, "c": 19.369}, "sites": [["La", "2g", 0, 0, 0.1941], ["La", "2g", 0, 0, 0.3982], ["Y", "1a", 0, 0, 0], ["Ag", "1d", 0.5, 0.5, 0.5], ["Ag", "2h", 0.5, 0.5, 0.0878], ["Ag", "2h", 0.5, 0.5, 0.2964]]}}, "notes_on_the_results": {"notes": ["The relaxed crystal is itself among the listed phases, one from Alexandria.", "No lower state came from starting with parallel or opposed spins."]}, "run_times": {"relaxation_and_ground_state": ["The learned potential PET-MAD, first guess at the structure, which DFT may not use (10 atoms): 14 s on 4 vCPUs (AMD EPYC).", "r²SCAN single point, 10 runs (10 atoms): from 10 s (128 k-points, light settings) to 54 s (128 k-points, spin-polarised, light settings) on 4 vCPUs (AMD EPYC), summing to 4.5 min.", "r²SCAN single point, 2 runs (20 atoms, 81 k-points, spin-polarised, light settings): 15 to 18 s each on 16 vCPUs (AMD EPYC).", "r²SCAN relaxation, 2 runs (10 atoms): 10 s (144 k-points, 5 steps) and 13 s (507 k-points, 4 steps) on 16 vCPUs (AMD EPYC).", "r²SCAN single point with band energies (10 atoms, 256 k-points, bands at 100 k-points): 12 s on 16 vCPUs (AMD EPYC).", "Together these used 37 vCPU-minutes."]}}